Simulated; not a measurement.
{"formula": "Gd2ZrO5", "space_group": "Cmcm", "property": "magnetic ordering temperature, exchange couplings and magnons", "method": {"name": "r²SCAN fit to collinear orders' energies, with a classical Monte Carlo", "program": "The DFT code and UppASD 6.0.2", "known_error": "Our tests had too few crystals with such spins to give its error."}, "notes": ["The couplings are from the energies of collinear orders, with the relaxed crystal held. 19 runs were made, in cells of up to 32 atoms. The k-meshes have 20 to 48 points.", "The Curie–Weiss temperature is much rougher than an ordering temperature, and can have the wrong sign where couplings compete.", "A coupling's neighbours are the number of such pairs that an atom of its first site has, on average.", "With the same couplings, quantum spins S would have mean-field and Curie–Weiss temperatures (S + 1)/S times as large as these classical ones.", "The model leaves out the spins' dipolar energy, which matters where they order at a few kelvin.", "The remaining notes are on the crystal's structure and ground state.", "The gap in r²SCAN is typically 20 to 30% too narrow, by our tests.", "r²SCAN can choose the wrong magnetic order, or give one to a crystal that really has none."], "caution": "The crystal's structure or ground state is in some doubt; see the notes after the results.", "values": {"neel_temperature_K": 3.9, "mean_field_temperature_K": 12, "curie_weiss_temperature_K": -16, "model_keeps_the_order": true, "magnon_bandwidth_meV": null, "mean_spins_with_what_they_induce_μB": {"Gd": 7.0}, "chief_couplings": [{"pair": "Gd–Gd", "distance_Å": 3.51, "neighbours": 1, "spins": "opposed", "J_meV": -1.63}, {"pair": "Gd–Gd", "distance_Å": 3.58, "neighbours": 2, "spins": "opposed", "J_meV": -0.95}, {"pair": "Gd–Gd", "distance_Å": 4.01, "neighbours": 1, "spins": "opposed", "J_meV": -0.09}, {"pair": "Gd–Gd", "distance_Å": 4.13, "neighbours": 2, "spins": "parallel", "J_meV": -0.26}, {"pair": "Gd–Gd", "distance_Å": 5.43, "neighbours": 2, "spins": "opposed", "J_meV": -0.01}, {"pair": "Gd–Gd", "distance_Å": 5.76, "neighbours": 2, "spins": "opposed", "J_meV": 0.0}, {"pair": "Gd–Gd", "distance_Å": 6.07, "neighbours": 4, "spins": "parallel", "J_meV": -0.01}, {"pair": "Gd–Gd", "distance_Å": 6.34, "neighbours": 2, "spins": "parallel", "J_meV": 0.01}, {"pair": "Gd–Gd", "distance_Å": 6.38, "neighbours": 4, "spins": "parallel", "J_meV": 0.0}, {"pair": "Gd–Gd", "distance_Å": 6.96, "neighbours": 1, "spins": "opposed", "J_meV": -0.01}, {"pair": "Gd–Gd", "distance_Å": 7.27, "neighbours": 4, "spins": "opposed", "J_meV": 0.0}]}, "structure": {"cell": {"a": 4.135, "b": 11.406, "c": 10.972}, "sites": [["Gd", "8f", 0, 0.1397, 0.0674], ["Zr", "4c", 0, 0.8252, 0.25], ["O", "4c", 0, 0.2671, 0.25], ["O", "8f", 0, 0.049, 0.6193], ["O", "8f", 0, 0.2884, 0.5883]], "relaxed_in": "r²SCAN", "starting_structure": "a calculated one, made by putting other elements into a structure from the Materials Project or the Crystallography Open Database and relaxing it with the learned potential PET-OMat"}, "ground_state": {"method": "r²SCAN", "program": "dft", "energy_above_hull_meV_per_atom": 54, "magnetic_order": "antiferromagnetic"}, "notes_on_the_results": {"notes": ["They are fitted to E = −Σ J e·e over pairs of unit vectors, so a positive J favours parallel spins. There are 11 couplings, out to 7.3 Å, which take in those of longer bonds. The fit has no separate term for one bond within that reach. The fit misses the energies by 0.00 meV per spin, where those energies span 3.6 meV per spin.", "All of one atom's couplings add up to: Gd +3.11 meV. In such a sum each counts as positive where it favours this order. In the model, parallel spins lie 3.6 meV per spin above this order, with the structure held.", "Cooled in UppASD, the model ends in a spiral or canted state, under 0.01 meV per spin below this order. That gain is only 0.3% of the cooled state's energy. In that state the Gd–Gd pairs at 3.58 Å that are opposed in this order have a mean cosine of −0.92, and the Gd–Gd pairs at 4.13 Å that are parallel in this order have a mean cosine of +0.71. That is so near to this order that it counts as the same.", "Since this order isn't stable in the model, it has no magnons.", "The remaining notes are on the crystal's structure and ground state.", "Learned potentials relaxed some other structures of this formula and put them higher, and DFT didn't calculate them, so one may still be lower."]}, "run_times": {"this_property": ["r²SCAN single point, 9 runs (spin-polarised): from 18 s (16 atoms, 48 k-points) to 52 s (32 atoms, 20 k-points) on 4 vCPUs (AMD EPYC), summing to 5.3 min.", "r²SCAN single point, 10 runs (32 atoms, spin-polarised): from 11 s (20 k-points) to 16 s (24 k-points) on 16 vCPUs (AMD EPYC), summing to 2.2 min.", "UppASD, classical Heisenberg Monte Carlo temperature scan with the model's ground state (4 spins and 50 couplings per cell, supercells of some thousands of spins): 33 s on 16 vCPUs (AMD EPYC).", "Together these used 66 vCPU-minutes."]}}